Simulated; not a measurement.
{"formula": "EuGa2Se4", "space_group": "Fddd", "property": "the gap in a hybrid made for molecules, with unscreened exchange at long range", "method": {"name": "a long-range corrected hybrid, starting from the crystal as relaxed in r²SCAN+rVV10", "program": "our DFT code", "settings": {"hybrid": "CAM-B3LYP"}, "run_in": "CAM-B3LYP", "as_run": ["Our DFT code calculated the crystal as relaxed in r²SCAN+rVV10, with no atom moved and in its magnetic order, in CAM-B3LYP, which has 19% exact exchange at short range and 65% at long range, with parameters fitted to molecules."], "in_general": "CAM-B3LYP (Yanai et al., 2004) and LC-ωPBE (Vydrov and Scuseria, 2006) lack a crystal's screening. Spin–orbit coupling and zero-point motion are left out. Allowing for those, in our tests CAM-B3LYP's gaps were 1 to 3 eV too wide in semiconductors and main-group oxides, and LC-ωPBE's 4 to 5, reaching 5 and 7 with partly filled d shells. CAM-B3LYP was within about 1 eV in alkali halides and alkaline-earth fluorides. Our DFT code gives the levels and the moments. Our own scripts find the band edges, taking levels between the k-mesh's points from a like hybrid of shorter range.", "caveats": ["With divalent europium a hybrid's gap can depend on the code. In HSE06, on the same structures of 18 such crystals, VASP's gap was 6 to about 75% narrower than that of our DFT code, with a median of 13%. The difference was mostly about 0.2 eV, so it matters most in narrow gaps. Our DFT code is probably nearer to HSE06's own result, since its all-electron and PAW gaps agreed within 3% in three such crystals, though no independent code has confirmed that."]}, "notes": ["Our DFT code calculated the crystal as relaxed in r²SCAN+rVV10, with no atom moved and in its magnetic order, in CAM-B3LYP, which has 19% exact exchange at short range and 65% at long range, with parameters fitted to molecules."], "structure": {"origin_choice": 2, "cell": {"a": 12.751, "b": 21.216, "c": 21.424}, "sites": [["Eu", "8a", 0.125, 0.125, 0.125], ["Eu", "8b", 0.125, 0.125, 0.625], ["Eu", "16g", 0.125, 0.125, 0.373], ["Ga", "32h", 0.084, 0.3045, 0.2497], ["Ga", "32h", 0.1235, 0.2608, 0.7506], ["Se", "32h", 0.0013, 0.2501, 0.3362], ["Se", "32h", 0.0014, 0.2503, 0.6643], ["Se", "32h", -0.0005, 0.3429, 0.4988], ["Se", "32h", 0.015, 0.0823, 0.7512]], "relaxed_in": "r²SCAN+rVV10", "starting_structure": "a measured one from the Crystallography Open Database"}, "values": {"band_gap_by_CAM-B3LYP_in_eV": 5.02}, "notes_on_the_results": {"notes": ["Band gap (CAM-B3LYP): 5.02 eV, direct, at Γ. Both edges belong to the spin of the negative moments. r²SCAN+rVV10's own gap is 0.28 eV, and direct. With divalent europium this gap depends on the code: VASP's is usually narrower than our DFT code's.", "Moments in CAM-B3LYP: Eu1 6.93 (6.89 before), Eu2 6.93 (6.90 before), Eu3 6.93 (6.89 before) μB, with a net moment of 0.00 μB per formula unit."]}, "run_times": {"this_calculation": ["Our DFT code, CAM-B3LYP single point (56 atoms, 4 k-points, spin-polarised): 27 min on 32 vCPUs (AMD EPYC).", "Our DFT code, double-range-separated hybrid single point with band energies (56 atoms, 4 k-points, bands at 1 k-point, spin-polarised): 33 min on 32 vCPUs (AMD EPYC).", "Together these used 32 vCPU-hours."]}}